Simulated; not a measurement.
{"formula": "AsP5", "space_group": "Cm", "property": "spin–orbit splittings at the band edges", "method": {"name": "r²SCAN with spin–orbit coupling", "program": "dft", "known_error": "In our tests on 11 semiconductors with no atom heavier than tellurium, r²SCAN's split-off energies were typically 5% under the measured ones (in Carrier and Wei, arXiv:cond-mat/0403409), while its gaps are usually too narrow, and its spin splittings have had only one test against measurement (Sakano et al., arXiv:1205.3005)."}, "notes": ["The bands, and so the gap, were made self-consistent with spin–orbit coupling, with no atom moved.", "Coordinates of k are in the reciprocal axes of the conventional cell."], "caution": "Some of these results are doubtful; see the notes after them.", "structure": {"cell": {"a": 10.765, "b": 3.351, "c": 8.118, "beta": 121.87}, "sites": [["As", "2a", 0, 0, 0], ["P", "2a", 0.0369, 0, 0.4886], ["P", "2a", 0.2589, 0, 0.1387], ["P", "2a", 0.4263, 0, 0.7675], ["P", "2a", 0.6025, 0, 0.701], ["P", "2a", 0.7919, 0, 0.3449]], "relaxed_in": "r²SCAN+rVV10", "starting_structure": "a calculated one from the Alexandria database"}, "values": {"r²SCAN_gap_without_the_coupling_eV": 0.41, "r²SCAN_gap_with_the_coupling_eV": 0.41, "valence_top_at": "near k = (0.99, 0.03, −0.49)", "conduction_bottom_at": "zone-boundary point k = (1, 0, −0.5)", "valence_spin_splitting_meV": 5, "conduction_spin_splitting_meV": 0, "conduction_spin_splitting_coefficient_α_eV_Å": 0.16}, "ground_state": {"method": "r²SCAN+rVV10", "program": "dft", "energy_above_hull_meV_per_atom": 30, "magnetic_order": "none"}, "notes_on_the_results": {"notes": ["r²SCAN's gap with the coupling, 0.41 eV, is well under HSE06's with spin–orbit coupling, 0.77, which can make the spin splittings many times too large.", "Without the coupling, neither edge is a threefold level that lies clear of the other bands, so no split-off energy is given.", "Spins at the valence edge: the band's two branches lie 5.0 meV apart. The edge lies 0.059 Å⁻¹ from the zone-boundary point k = (1, 0, −0.5), where time reversal makes them meet, and 2.7 meV higher than the band there. Near that point they part by 2αk, with α of 0.15 eV Å roughly along [0 0 1] and next to nothing across it. But the edge lies in a direction in which they part far less, so it has been moved by something else, and no linear coefficient describes it.", "Spins at the conduction edge: the band's two branches lie within 1 meV of each other. Near the zone-boundary point k = (1, 0, −0.5) they part by 2αk, with a linear coefficient α of 0.16 eV Å roughly along [0 0 1], under 0.05 along [0 1 0], and next to nothing at right angles to both. The spins keep mostly to one axis, along [0 1 0]. Their component along it makes up 91% of their squared length, with each direction of k weighted by its splitting squared. Rashba's pattern makes up 77% of the spins' squared length, with the same weights.", "The remaining notes are on the crystal's structure and ground state.", "In r²SCAN+rVV10, a gap as narrow as this crystal's is often half the real one, or less."]}, "run_times": {"this_property": ["r²SCAN single point, 2 runs (6 atoms): 6 s (81 k-points) and 12 s (300 k-points) on 4 vCPUs (AMD EPYC).", "r²SCAN single point with band energies (6 atoms, 200 k-points, bands at 285 k-points): 12 s on 16 vCPUs (AMD EPYC).", "r²SCAN single point with band energies (6 atoms, 200 k-points, bands at 16 k-points): 11 s on 4 vCPUs (AMD EPYC).", "r²SCAN+SOC single point with band energies (6 atoms, 120 k-points, with a search for the band edges over many further k-points): 15 s on 16 vCPUs (AMD EPYC).", "Together these used 9.1 vCPU-minutes."]}}